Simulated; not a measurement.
{"formula": "AlMo4S8", "space_group": "R3m", "property": "band gap", "method": {"name": "HSE06, without phonons or spin–orbit coupling", "program": "dft", "known_error": "We have no test on such magnets, and in our tests on 44 magnetic insulators of 3d metals HSE06 missed the measured gap by 0.7 eV on average."}, "notes": ["The least direct gap is taken within one spin.", "HSE06's band edges were sought on its k-mesh, at points where the ground state's bands lie at or near their edges, and where its own levels pointed to a narrower gap. So a place that symmetry doesn't fix is usually taken from those bands, and is only rough.", "An atomic sphere holds only a third to three quarters of a 4d or 5d ion's spin.", "Coordinates of k are in the reciprocal axes of the conventional cell.", "The remaining notes are on the crystal's structure and ground state.", "r²SCAN can choose the wrong magnetic order, or give one to a crystal that really has none."], "caution": "Some of these results are doubtful; see the notes after them.", "structure": {"cell": {"a": 6.96, "c": 16.756}, "sites": [["Al", "3a", 0, 0, 0], ["Mo", "3a", 0, 0, 0.403], ["Mo", "9b", 0.1959, 0.8041, 0.2011], ["S", "3a", 0, 0, 0.1354], ["S", "3a", 0, 0, 0.6322], ["S", "9b", 0.179, 0.821, 0.9575], ["S", "9b", 0.1793, 0.8207, 0.4582]], "relaxed_in": "r²SCAN", "starting_structure": "a measured one from the Crystallography Open Database"}, "values": {"band_gap_eV": 1.0, "gap_type": "indirect", "valence_top_at": "zone-boundary point k = (0, 0.5, 1)", "conduction_bottom_at": "Γ", "least_direct_gap_eV": 1.11, "least_direct_gap_at": "near k = (0.35, 0.3, 0.5)", "sizes_of_the_largest_moments_within_atomic_spheres_μB": {"Mo": 0.18}}, "ground_state": {"method": "r²SCAN", "program": "dft", "energy_above_hull_meV_per_atom": 0, "band_gap_eV": 0.32, "magnetic_order": "ferromagnetic", "kind_of_order_is_decided_in_this_method": false}, "notes_on_the_results": {"notes": ["Both edges belong to the minority spin.", "HSE06 can hold up moments and open a false gap in a compound of a 4d or 5d metal that is really a metal, as many ruthenates and molybdates are.", "The remaining notes are on the crystal's structure and ground state.", "The magnetic order is undecided, since the lowest states are too close to rank with confidence.", "The gap depends on the order: in r²SCAN and on the same k-points, another state, with opposed spins and no net moment, has a gap that is 0.11 eV wider."]}, "run_times": {"this_property": ["HSE06 single point with band energies (13 atoms, 3×3×3 k-mesh, bands at 4 k-points, spin-polarised): 46 s on 16 vCPUs (AMD EPYC).", "PBEsol+U single point (13 atoms, 16 k-points, spin-polarised): 7 s on 4 vCPUs (AMD EPYC).", "HSE06 single point (13 atoms, 3×3×3 k-mesh, spin-polarised): 38 s on 16 vCPUs (AMD EPYC).", "Together these used 23 vCPU-minutes."]}}